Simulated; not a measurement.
{"formula": "K2S", "space_group": "Fm-3m", "property": "phonon spectrum", "method": {"name": "harmonic phonons by finite displacements in r²SCAN+rVV10", "program": "The DFT code for the forces and phonopy 4.13 for the interpolation, with our own scripts for the force constants and sums", "known_error": "In our tests of r²SCAN on insulators without moments, the highest optical frequency at Γ, without any longitudinal shift, was typically 1.3% from the measured one (91 crystals) and the entropy at 298 K 1.2% (62), with nine in ten within about 6 and 4%, but one soft polar mode was 30% too low."}, "notes": ["The force constants are from frozen waves at 8 distinct wavevectors, on a superlattice that is at least 20 Å across.", "The LO–TO splitting is from Born charges and ε∞ found by perturbation theory with r²SCAN.", "The optical frequencies at Γ are without the shift of the longitudinal modes.", "The sums over the modes are given whether or not the crystal survives to each temperature, and leave out anharmonicity and thermal expansion.", "An instability between the calculated wavevectors could be missed, as could a weak one to a uniform strain.", "The Debye temperature is that of a Debye spectrum with the same mean frequency, and can lie far from the usual one, which rests on the sound waves.", "The dispersion's lines are in the reciprocal axes of the conventional cell, and run from Γ up to the wave that doubles the primitive cell. A point with * is interpolated, which is least sure for the lowest branches, and can make a real mode imaginary. At ζ = 0 the longitudinal modes have their shift for that direction.", "The remaining notes are on the crystal's structure and ground state.", "The gap in r²SCAN+rVV10 is typically 20 to 30% too narrow, by our tests."], "structure": {"cell": {"a": 7.358}, "sites": [["K", "8c", 0.25, 0.25, 0.25], ["S", "4a", 0, 0, 0]], "relaxed_in": "r²SCAN+rVV10", "starting_structure": "a measured one from the Crystallography Open Database"}, "values": {"has_imaginary_modes": false, "highest_frequency_cm-1": 242, "optical_frequencies_at_gamma_cm-1": [130, 130, 130, 176, 176, 176], "highest_longitudinal_frequency_at_gamma_cm-1": 242, "frequencies_at_zone_boundary_cm-1": {"L": [67, 67, 117, 117, 127, 139, 174, 174, 194], "X": [82, 90, 90, 107, 107, 165, 177, 177, 193]}, "dispersion_cm-1": {"(ζ, 0, 0)": {"ζ = 0": [0, 0, 0, 130, 130, 130, 176, 176, 242], "ζ = 1/4*": [25, 25, 50, 124, 129, 129, 176, 176, 238], "ζ = 1/2": [50, 50, 97, 109, 127, 127, 175, 175, 228], "ζ = 3/4*": [74, 74, 91, 118, 118, 139, 176, 176, 210], "ζ = 1": [82, 90, 90, 107, 107, 165, 177, 177, 193]}, "(ζ, ζ, 0)": {"ζ = 0": [0, 0, 0, 130, 130, 130, 176, 176, 242], "ζ = 1/4*": [37, 39, 67, 123, 125, 133, 175, 176, 231], "ζ = 1/2": [72, 73, 111, 111, 119, 140, 175, 175, 204], "ζ = 3/4*": [83, 97, 97, 98, 132, 152, 176, 179, 185], "ζ = 1": [82, 90, 90, 107, 107, 165, 177, 177, 193]}, "(ζ, ζ, ζ)": {"ζ = 0": [0, 0, 0, 130, 130, 130, 176, 176, 242], "ζ = 1/8*": [23, 23, 42, 128, 128, 130, 176, 176, 238], "ζ = 1/4": [44, 44, 82, 125, 125, 129, 175, 175, 225], "ζ = 3/8*": [60, 60, 118, 120, 120, 129, 174, 174, 207], "ζ = 1/2": [67, 67, 117, 117, 127, 139, 174, 174, 194]}}, "density_of_states": {"bin_width_cm-1": 20, "percent_of_modes": [0, 1, 4, 9, 14, 16, 19, 3, 22, 7, 4, 2, 0]}, "mean_frequency_cm-1": 130, "mean_frequency_by_element_cm-1": {"K": 116, "S": 160}, "debye_temperature_of_the_mean_frequency_K": 250, "widest_gap_cm-1": 9, "branch_groups": [{"branches": 6, "range_cm-1": [0, 165], "kinetic_energy_percent": {"K": 86, "S": 14}}, {"branches": 3, "range_cm-1": [174, 242], "kinetic_energy_percent": {"S": 73, "K": 27}}], "zero_point_energy_meV_per_atom": 24.3, "vibrational_free_energy_meV_per_atom": {"50 K": 24, "100 K": 18, "200 K": -5, "298 K": -40, "600 K": -191, "1000 K": -451}, "vibrational_entropy_J_per_K_mol_atoms": {"50 K": 4.7, "100 K": 14.7, "200 K": 29.3, "298 K": 38.8, "600 K": 55.9, "1000 K": 68.5}, "isochoric_heat_capacity_J_per_K_mol_atoms": {"50 K": 9.7, "100 K": 18.5, "200 K": 23.0, "298 K": 24.0, "600 K": 24.7, "1000 K": 24.9}, "isochoric_specific_heat_at_298_K_J_per_g_K": 0.654, "mean_on_site_force_constant_N_per_m": {"K": 34, "S": 53}, "rms_displacement_along_one_axis_at_298_K_Å": {"K": 0.151, "S": 0.136}, "rms_displacement_along_one_axis_at_0_K_Å": {"K": 0.065, "S": 0.063}}, "measured": ["Measured: heat capacity 74.68 J/(mol K) (298.15 K).", "Measured: heat capacity 74.68 J/(mol K), or 24.89 J/(K·mol of atoms) (298.15 K).", "Measured: heat capacity 74.7 J/(mol K) (298 K)."], "ground_state": {"method": "r²SCAN+rVV10", "program": "dft", "energy_above_hull_meV_per_atom": 0, "magnetic_order": "none"}, "notes_on_the_results": {"notes": ["The zone's boundary is listed only where a wave doubles the cell. The softest mode there has 67% of its kinetic energy on K and 33% on S, and moves the atoms mostly across the wavevector. S moves furthest."]}, "run_times": {"this_property": ["r²SCAN+rVV10 single point, 6 runs: from 5 s (3 atoms, 256 k-points) to 15 s (6 atoms, 128 k-points) on 4 vCPUs (AMD EPYC), summing to 66 s.", "r²SCAN+rVV10 single point, 9 runs (12 atoms, 64 k-points): 6 to 10 s each on 16 vCPUs (AMD EPYC), summing to 83 s.", "r²SCAN DFPT permittivity and Born charges with their ground state (3 atoms, 5×5×5 k-mesh, further k-points of its own for the field's response): 7 s on 4 vCPUs (AMD EPYC).", "phonopy, phonon spectrum and thermal properties from given force constants (3 atoms): 2 s on 4 vCPUs (AMD EPYC).", "phonopy, phonon density of states from given force constants (3 atoms): 3 s on 4 vCPUs (AMD EPYC).", "phonopy, phonon dispersion from given force constants (3 atoms): 2 s on 4 vCPUs (AMD EPYC).", "Together these used 27 vCPU-minutes."]}}